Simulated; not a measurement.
{"formula": "LaPdCuGe2", "space_group": "I-4m2", "property": "electron–phonon coupling and superconductivity", "method": {"name": "Harmonic phonons and their coupling to the electrons by linear response in r²SCAN, without spin–orbit coupling, and then the isotropic Eliashberg equations, with an assumed μ* of 0.13, the conventional value (arXiv:cond-mat/9604124), which we take at the phonons' root mean square energy", "program": "dft", "known_error": "In our tests on 39 superconductors it gave 0.3 to 5.5 times the measured transition temperature, and typically 1.3 times, on 20 its λ was typically 1.5 times the value inferred from experiment, and a few metals that hardly superconduct, or don't, got transitions of up to 12 K."}, "notes": ["The mesh of phonons stands for a supercell 12 Å wide. The electrons' smearing of 0.4 eV, with which the phonons were calculated, can hide a weak charge-density wave. For the sums over the Fermi surface, the phonons and their coupling were interpolated onto a much denser mesh.", "A transition temperature of zero means that none was found down to 0.1 K.", "Our own script gets the gap at 0 K, which is Δ and not 2Δ, from the isotropic transition by Mitrović's fit, the coherence length from that gap, and the penetration depth from λ and the plasma energy, as means over directions for a crystal without defects."], "caution": "Some of these results are doubtful; see the notes after them.", "structure": {"cell": {"a": 4.303, "c": 10.182}, "sites": [["La", "2a", 0, 0, 0], ["Pd", "2c", 0, 0.5, 0.25], ["Cu", "2d", 0, 0.5, 0.75], ["Ge", "4e", 0, 0, 0.3756]], "relaxed_in": "r²SCAN", "starting_structure": "a calculated one from the Alexandria database"}, "values": {"electron_phonon_coupling_lambda": 0.39, "lambda_by_the_element_that_moves": {"La": 0.08, "Pd": 0.1, "Cu": 0.07, "Ge": 0.14}, "three_lowest_branches_share_of_lambda_percent": 39, "most_strongly_coupled_share_of_the_zone_that_gives_half_of_lambda_percent": 45, "superconducting_temperature_K": 0.19, "superconducting_temperature_at_other_mu_star_K": {"0.10": 0.46, "0.16": 0}, "superconducting_temperature_anisotropic_K": 0.2, "superconducting_temperature_by_mcmillans_formula_K": 0.22, "superconducting_temperature_by_allen_and_dynes_formula_K": 0.22, "superconducting_gap_meV": 0.028, "london_penetration_depth_nm": 43, "coherence_length_nm": 4100, "sommerfeld_coefficient_with_phonon_enhancement_mJ_per_K2_per_mol_of_formula_units": 5.9, "states_of_both_spins_at_fermi_level_per_eV_per_atom": 0.36, "plasma_energy_eV": 5.4, "root_mean_square_fermi_speed_1e6_m_per_s": 0.77, "coupling_weighted_logarithmic_mean_phonon_energy_meV": 12, "coupling_weighted_root_mean_square_phonon_energy_meV": 15, "lambda_times_mean_square_phonon_energy_meV2": 88, "phonon_energy_below_which_half_of_lambda_lies_meV": 12, "highest_phonon_energy_meV": 28}, "ground_state": {"method": "r²SCAN", "program": "dft", "energy_above_hull_meV_per_atom": 2, "magnetic_order": "none"}, "notes_on_the_results": {"notes": ["The anisotropic transition temperature is from equations that let the gap vary over the Fermi surface, and follow the density of states away from the Fermi level. At a quarter of that temperature, the middle 90% of the states at the Fermi level have gaps of 0.024 to 0.036 meV, a spread of 42% of their mean. With a transition under 1 K, that spread is unsure, and isn't among the values.", "With an eighth of the points on the mesh for the Fermi surface, λ comes out within 1%, and the transition within 0.1 K. The full mesh's density of states is within 3% of the converged one. The phonons' own mesh wasn't refined. At q = (0.5, 0, 0.5) in the reciprocal axes of the cell that is given, where a distortion would double the primitive cell, the phonons are merely interpolated, so an instability there could be missed."]}, "run_times": {"this_property": ["r²SCAN single point, 2 runs (5 atoms): 9 s (128 k-points) and 23 s (972 k-points) on 4 vCPUs (Intel Xeon).", "r²SCAN relaxation (5 atoms, 400 k-points, 4 steps): 34 s on 4 vCPUs (Intel Xeon).", "r²SCAN DFPT electron–phonon coupling with its ground state, Boltzmann resistivity and Eliashberg equations (5 atoms, 432 k-points, 16-point q-mesh, 8,192-point fine k- and q-mesh): 44 min on 60 vCPUs (Intel Xeon).", "Together these used 45 vCPU-hours."]}}